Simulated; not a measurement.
{"material": "amorphous Ge₂₆Se₆₁S₁₃", "family": "infrared chalcogenide glasses", "design": {"base": "Se", "second": "Ge", "second_percent": 26, "third": "S", "third_percent": 13, "fourth": null, "fourth_percent": 0}, "nominal_atomic_percent": {"Ge": 26.0, "S": 13.0, "Se": 61.0}, "method": "One cell of this glass, which learned potentials quenched from the melt and DFT then relaxed. One cell's values scatter about the glass's. The melts were cooled under a load, which was chosen to bring six trial glasses near their measured densities. So fast a quench leaves more disorder than a real glass has, and the composition may really crystallise or unmix. VASP then calculated the cells in r²SCAN+rVV10 at one k-point, without spin. A cell counts as relaxed if no force is over 0.15 eV/Å. A learned potential proposes how the ions follow a strain or a field, and directions in which it slides are pinned. That can leave one cell's modulus a fifth too high. The moduli are Voigt's averages, an upper bound. Neighbours are counted within 0.4 Å of the sum of their covalent radii but not across four-membered rings, and their means are over the atoms. The mean bond length averages each kind of bond's median. The formation energy is from the elements' crystals and molecules, whose runs had their own cutoff and k-meshes, with no correction. The electrons' responses are plain r²SCAN's. The spectrum is of independent electrons on a finer mesh, with the empty bands raised by HSE06's shift. Tauc's line is fitted where α is 100,000 to 400,000 per cm. The index is at 1550 nm, from that spectrum alone. The index leaves out the defects' absorption, below the Tauc gap or under 0.25 eV in r²SCAN. A nearly gapless cell's index can be a fifth from the others'.", "check_against_measurements": {"summary": "Against measurements on chalcogenide films and glasses, this method's mean error, and its root-mean-square error in a change, were: density 3% low and 4% (32 cases, and 1 with no value); Young's modulus 14% low and 20% (32 cases); index 7% high and 11% (18 cases); dielectric constant κ 4% high and 24% (8 cases, and 2 with no value); Tauc gap 22% low and 29% (27 cases). Over amorphous materials of all sorts, they were 1% high and 2% for 50 bond lengths, and 1% high and 13% for 53 coordination numbers. Between like materials the Tauc gap did no better than predicting no change. There were too few cases to judge dielectric constant κ. No formation energy or thermal conductivity was compared.", "properties": {"density": {"bar": "met", "least_change_taken_as_resolved": "10%"}, "Young's modulus": {"bar": "missed, with an error in a change of 20%, against a bar of 13% and 44% for predicting no change", "least_change_taken_as_resolved": "22%"}, "refractive index": {"bar": "missed, with an error in a change of 11%, against a bar of 3.5% and 22% for predicting no change", "least_change_taken_as_resolved": "13%"}, "mean bond length": {"bar": "missed, with an error in a change of 2.7% among films, against a bar of 2% and 22% for predicting no change", "least_change_taken_as_resolved": "4%"}, "mean coordination number": {"bar": "missed, with an error in a change of 13% (15% among films), against a bar of 10% and 69% for predicting no change", "least_change_taken_as_resolved": "17%"}}, "failed": {"Tauc gap, between like materials": "an error in a change of 29%, against a bar of 9% and 24% for predicting no change"}}, "atoms_in_the_cell": {"Ge": 26, "S": 13, "Se": 61}, "density_g_per_cm3": 4.01, "youngs_modulus_gpa": 16.348, "mean_coordination": 2.5, "mean_bond_length_angstrom": 2.346, "formation_energy_ev_per_atom": -0.164, "bulk_modulus_gpa": 12.16, "shear_modulus_gpa": 6.406, "failures": [], "structure_from_the_learned_potential": {"cubic_cell_side_angstrom": 14.35, "positions_angstrom": {"Ge": [[1.131, 6.599, 12.689], [8.824, 8.326, 8.674], [4.312, 8.366, 13.549], [9.266, 4.671, 4.58], [9.777, 5.373, 8.302], [12.424, 7.645, 9.528], [7.617, 2.963, 11.878], [1.449, 6.582, 1.444], [0.785, 9.663, 3.238], [2.267, 12.425, 10.579], [6.777, 10.035, 0.964], [10.767, 10.977, 9.986], [10.123, 2.93, 14.193], [13.446, 1.777, 13.816], [2.091, 4.441, 3.986], [5.719, 4.353, 4.635], [13.156, 13.443, 11.167], [3.533, 7.528, 10.239], [10.682, 1.853, 3.174], [7.155, 7.587, 5.481], [2.127, 3.578, 6.824], [4.052, 10.487, 8.258], [10.983, 12.192, 4.468], [0.863, 5.042, 9.656], [11.452, 13.547, 7.833], [11.47, 9.549, 3.171]], "S": [[5.284, 7.699, 11.544], [0.074, 4.87, 11.721], [12.25, 3.597, 0.001], [11.13, 4.034, 3.517], [11.867, 11.638, 2.497], [9.153, 9.512, 10.536], [7.948, 6.337, 9.173], [9.947, 11.913, 8.126], [10.618, 10.121, 5.179], [9.657, 1.054, 5.018], [0.535, 4.797, 2.445], [1.683, 2.46, 4.937], [6.001, 5.864, 6.28]], "Se": [[5.551, 11.575, 9.754], [13.238, 1.445, 11.48], [8.16, 5.267, 12.219], [7.518, 3.921, 3.205], [1.026, 12.954, 1.845], [12.802, 0.769, 2.727], [12.886, 9.954, 9.621], [5.751, 13.303, 0.137], [2.35, 14.14, 7.347], [10.186, 9.638, 14.12], [9.309, 3.679, 6.755], [8.258, 0.538, 9.175], [9.603, 1.737, 12.232], [11.203, 6.488, 11.207], [13.553, 13.193, 8.859], [4.594, 11.301, 6.109], [4.004, 8.14, 8.014], [14.074, 7.424, 0.059], [8.81, 4.911, 0.095], [10.042, 8.328, 1.657], [11.223, 4.505, 9.97], [4.163, 4.679, 2.864], [1.599, 8.449, 11.298], [2.638, 0.236, 9.633], [9.262, 1.362, 1.388], [3.004, 5.879, 14.044], [8.92, 13.447, 4.352], [12.516, 13.488, 5.72], [4.223, 11.586, 11.68], [5.703, 8.728, 4.035], [12.468, 14.268, 0.571], [1.101, 11.06, 4.98], [4.734, 11.219, 0.595], [3.795, 0.703, 2.704], [10.591, 1.132, 8.896], [2.616, 0.967, 13.108], [7.241, 10.341, 3.296], [3.21, 5.19, 9.926], [4.33, 3.152, 7.7], [2.526, 7.982, 2.99], [1.3, 2.227, 0.281], [11.013, 12.525, 11.779], [13.321, 8.124, 3.462], [6.487, 7.819, 0.333], [9.323, 7.04, 4.623], [5.993, 2.331, 13.518], [1.798, 10.86, 8.867], [4.005, 2.559, 12.198], [2.617, 13.043, 3.582], [10.887, 7.492, 7.595], [5.916, 14.295, 2.252], [0.566, 12.289, 12.266], [14.238, 6.76, 8.3], [2.02, 5.79, 5.923], [0.503, 3.032, 8.482], [7.192, 2.565, 9.534], [7.504, 9.372, 7.071], [0.956, 10.753, 1.086], [8.519, 11.353, 14.339], [5.42, 2.317, 5.822], [4.488, 13.614, 6.541]]}}, "structure_relaxed_by_dft": {"cubic_cell_side_angstrom": 14.341, "positions_angstrom": {"Ge": [[1.146, 6.642, 12.712], [8.829, 8.258, 8.603], [4.344, 8.485, 13.479], [9.294, 4.585, 4.574], [9.85, 5.296, 8.314], [12.413, 7.652, 9.477], [7.547, 3.045, 11.852], [1.514, 6.602, 1.463], [0.786, 9.649, 3.313], [2.211, 12.42, 10.571], [6.808, 10.188, 0.954], [10.726, 10.978, 9.871], [10.009, 2.815, 14.221], [13.397, 1.785, 13.778], [2.13, 4.436, 3.989], [5.731, 4.297, 4.68], [13.108, 13.417, 11.127], [3.511, 7.536, 10.21], [10.715, 1.754, 3.171], [7.172, 7.513, 5.388], [2.092, 3.631, 6.87], [4.052, 10.483, 8.247], [11.065, 12.095, 4.422], [0.815, 5.064, 9.693], [11.409, 13.57, 7.767], [11.516, 9.451, 3.1]], "S": [[5.286, 7.721, 11.487], [0.032, 4.918, 11.761], [12.127, 3.578, 14.3], [11.143, 3.951, 3.486], [11.978, 11.545, 2.456], [9.165, 9.468, 10.457], [8.008, 6.256, 9.181], [9.863, 11.96, 8.045], [10.645, 10.022, 5.118], [9.719, 0.942, 5.034], [0.597, 4.788, 2.423], [1.689, 2.483, 4.988], [6.047, 5.824, 6.297]], "Se": [[5.502, 11.643, 9.744], [13.232, 1.419, 11.437], [8.32, 5.293, 12.25], [7.538, 3.673, 3.309], [1.034, 12.965, 1.913], [12.792, 0.615, 2.683], [12.833, 9.969, 9.424], [5.899, 13.509, 0.315], [2.265, 14.098, 7.272], [10.224, 9.825, 14.086], [9.437, 3.598, 6.756], [8.216, 0.541, 9.196], [9.428, 1.642, 12.26], [11.2, 6.527, 11.186], [13.498, 13.193, 8.812], [4.576, 11.306, 6.091], [4.008, 8.129, 7.986], [14.083, 7.425, 0.118], [8.534, 4.684, 0.172], [10.077, 8.342, 1.516], [11.296, 4.497, 10.029], [4.224, 4.634, 2.874], [1.594, 8.482, 11.286], [2.555, 0.215, 9.558], [9.22, 1.231, 1.451], [3.057, 5.941, 14.026], [8.995, 13.343, 4.291], [12.588, 13.372, 5.714], [4.202, 11.673, 11.69], [5.732, 8.705, 3.962], [12.427, 14.239, 0.486], [0.97, 10.968, 5.11], [4.792, 11.454, 0.693], [3.741, 0.809, 2.816], [10.546, 1.114, 8.957], [2.65, 0.811, 13.348], [7.327, 10.299, 3.294], [3.162, 5.189, 10.007], [4.282, 3.22, 7.79], [2.564, 7.976, 3.038], [1.257, 2.276, 0.258], [10.939, 12.512, 11.688], [13.342, 8.01, 3.424], [6.595, 8.016, 0.152], [9.31, 6.953, 4.467], [5.696, 2.959, 13.397], [1.797, 10.844, 8.856], [3.897, 2.21, 11.992], [2.56, 13.224, 3.692], [10.882, 7.391, 7.52], [5.919, 0.111, 2.464], [0.475, 12.196, 12.224], [14.291, 6.822, 8.313], [2.089, 5.826, 5.902], [0.415, 3.084, 8.477], [7.16, 2.592, 9.5], [7.49, 9.279, 6.998], [1.127, 10.746, 1.179], [8.608, 11.552, 0.159], [5.332, 2.317, 5.914], [4.45, 13.603, 6.589]]}}, "run_times": ["melt and quench on a learned NEP in LAMMPS, and an anneal on PET-MAD-S 1.6, 6 runs (100 atoms): 1,154 to 1,224 s each on 4 vCPUs (AMD EPYC).", "r²SCAN+rVV10 relaxation in VASP, 6 runs (100 atoms): 431 to 2,283 s each on 16 vCPUs (AMD EPYC, Intel Xeon).", "r²SCAN response to a field in VASP, 4 runs (100 atoms): 1,379 to 2,223 s each on 16 vCPUs (AMD EPYC, Intel Xeon).", "r²SCAN+rVV10 force constants in VASP, 4 runs (100 atoms): 572 to 1,560 s each on 16 vCPUs (AMD EPYC, Intel Xeon).", "r²SCAN+rVV10 elastic constants in VASP, 6 runs (100 atoms): 1,195 to 1,951 s each on 16 vCPUs (AMD EPYC, Intel Xeon).", "HSE06 levels in VASP, 4 runs (100 atoms): 165 to 225 s each on 16 vCPUs (AMD EPYC, Intel Xeon).", "r²SCAN optical spectrum in VASP, 4 runs (100 atoms): 476 to 924 s each on 16 vCPUs (AMD EPYC, Intel Xeon)."]}